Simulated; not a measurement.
{"title": "On β-ZrF₄(100) with one added ZrF₄ unit, one Zr atom takes 3 dmae in exchange for the surface's halide", "sort": "ligand exchange", "process": "A model of a step in thermal atomic layer etching. Materials and reagents are varied systematically, so this pair needn't be a known or workable etch.", "surface": "β-ZrF₄(100) with one added ZrF₄ unit. The reacting atom is the added Zr. As prepared it has 6 F as neighbours, of which 2 F are terminal. But the starting surface here is a rebuilt form that a search found, 0.06 eV below the prepared one in r²SCAN+rVV10, in which the Zr atom has 6 F as neighbours.", "notation": "Each energy is that of its equation's right side less the left, so it's negative where energy is released. What isn't in square brackets is a gas. dmae is 2-dimethylaminoethoxide.", "series": [{"series": "On fluorides and fluorinated surfaces, a metal atom takes 3 dmae in exchange for the surface's halide", "what_changes": "the surface", "here": "β-ZrF₄(100) with one added ZrF₄ unit"}, {"series": "On β-ZrF₄(100) with one added ZrF₄ unit, one Zr atom takes 3 of an anionic ligand in exchange for the surface's halide", "what_changes": "the ligand", "here": "dmae"}, {"series": "On β-ZrF₄(100) with one added ZrF₄ unit, one Zr atom takes one dmae after another", "what_changes": "their number", "here": 3}], "method": {"slab": "The slab was cut from the crystal, at r²SCAN+rVV10's lattice, as a stoichiometric and nonpolar one whose ending the learned potential PET-MAD chose. Both its sides were relaxed in r²SCAN+rVV10 before its lowest atoms were held. One formula unit was then put on top, in the lowest place that the potential found, as a model of a rough surface. A search with that potential then led to a lower form of its top, which DFT confirmed and relaxed. For this record DFT relaxed all but the 54 held atoms of the slab's 165 (Zr₃₃F₁₃₂), in a periodic cell of 12.59 by 12.59 Å at 75° (1.54 nm²) that is 35 Å high.", "dft": "Plane-wave PAW DFT in our DFT code, with a cutoff of 570 eV (around which the plane waves fade out), the Γ point alone, Gaussian smearing of 0.02 eV and a dipole correction. Each gas is one molecule in a box, at the same cutoff. Structures were converged on r²SCAN+rVV10's own forces, to 0.03 eV/Å unless a doubt says otherwise, by our optimiser, in which a learned potential only chooses the next point. Each energy is then a single point with a search for lower electronic states, magnetic ones included. The values in HSE06-D3(BJ), rev-vdW-DF2, RPBE and ωB97M-V are such single points on r²SCAN+rVV10's structures, and not those methods' own minima or saddles. RPBE has no dispersion term, so can put a state that dispersion binds, as it does a large adsorbed molecule, far too high.", "search": "Each changed surface was searched with the potential PET-MAD-S 1.6, learned from r²SCAN without spin, with D3(BJ) added, in 480 to 768 relaxations from random starts, short hot dynamics, ligands placed anew and hops of anions. Only forms in which every ligand is whole and bonded to the reacting atom, and no other metal atom has moved by over 1.6 Å, were counted. Those counts include a deeper search, from new starts and with more moves of anions, for the surface with 2 dmae on its Zr atom and 2 F fewer, the surface with 3 dmae on its Zr atom and 3 F fewer and the surface without its Zr atom and 4 F. The vacancy was also searched without the limit on moves, which gained 0.1 eV at most. More starts were then made from these states' forms and their relatives' (with other ligands, or more or fewer, on this slab or a like one), and most were first relaxed and ranked with a second learned potential. Such a start led DFT to the given form of [the starting surface]. This record's counts and times leave out that ranking, and the starts that weren't kept. Molecules' shapes and spins were searched with the learned potential OrbMol-v2. DFT relaxed the lowest one or few of each, and its own lowest is given. A lower form may exist.", "crystal": "The bulk crystal is ZrF₄ in the space group C2/c, relaxed in r²SCAN+rVV10, with a 3×3×4 mesh of k-points."}, "known_errors": ["This sort missed our check against the temperatures at which chlorosilanes and TiCl₄ begin to etch fluoride powders, which tests only an order. Over 17 cases, the energy of an atom's whole removal from one flat face in r²SCAN+rVV10 put 28 of 38 like pairs (74%) in the measured order, where the mark was 75% and chance gives 50%. Those cases rest on seven slabs, and no other ligand or sort of surface was tested.", "A search with twice the effort and another seed led DFT to a form of one of the changed surfaces over 0.1 eV lower in 11 of 46 repeated cases (by up to 1.33 eV). Those repeats were made without any deeper search. On halides, slabs with 1.5 to 2.1 times the atoms changed 12 cases' energies by 0.076 eV on average (2.1% of their mean size), and by at most 0.22. VASP, on the same structures and where it found the same total moments, changed 26 cases' energies by 0.035 eV on average (1.3% of their mean size), and by at most 0.18. A finer k-mesh changed 24 cases' energies by 0.007 eV on average (0.2% of their mean size), and by at most 0.08.", "With two or more ligands on the atom, one search alone can miss a far lower form. ", "Molecules and crystals passed our check of the changes between like cases, against measured or tabulated enthalpies, which include the vibrations that these energies lack. r²SCAN+rVV10's mean errors, with their shares of the enthalpies' mean size, were 0.17 eV (5%) for 19 sublimations of halides, 0.10 eV (9%) for 13 gaseous dimers and adducts, 0.31 eV (33%) for 9 gas reactions that each exchange two to four F for Cl (half of it from InF₃ alone) and 0.33 eV (35%) for 4 reactions that form gaseous acetylacetonates. In the first two groups its values mostly lie above the enthalpies. On r²SCAN+rVV10's structures the four shares were 4, 8, 50 and 52% in HSE06-D3(BJ); 11, 10, 39 and 46% in rev-vdW-DF2; 43, 42, 41 and 53% in RPBE; 4, 5, 35 and 24% in ωB97M-V.", "Energies are electronic ones, extrapolated to no smearing, with no zero-point, thermal or entropy terms and no spin–orbit coupling. They hold for this slab and coverage, and the slab's size wasn't varied for this case.", "These are differences between minima. No barrier was calculated, nor any decomposition of the ligands, and each gas is the one written molecule, though some would condense or form larger ones."], "values": [{"quantity": "energy to take up the last ligand from its acid", "definition": "[the surface with 2 dmae on its Zr atom and 2 F fewer] + Hdmae → [the surface with 3 dmae on its Zr atom and 3 F fewer] + HF", "eV": {"r²SCAN+rVV10": -0.2, "HSE06-D3(BJ)": -0.09, "rev-vdW-DF2": 0.03, "RPBE": 1.6, "ωB97M-V": -0.29}, "agreement": "The 4 methods with dispersion lie on both sides of zero, and span 0.32 eV, or 160% of r²SCAN+rVV10's value. RPBE, without dispersion, has the opposite sign to r²SCAN+rVV10."}, {"quantity": "energy for the atom to leave with its ligands", "definition": "[the surface with 3 dmae on its Zr atom and 3 F fewer] → [the surface without its Zr atom and 4 F] + ZrF(dmae)₃", "eV": {"r²SCAN+rVV10": 4.05, "HSE06-D3(BJ)": 3.58, "rev-vdW-DF2": 3.04, "RPBE": -0.67, "ωB97M-V": 4.12}, "agreement": "The 4 methods with dispersion agree on the sign, and span 1.08 eV, or 27% of r²SCAN+rVV10's value. RPBE, without dispersion, has the opposite sign to r²SCAN+rVV10."}, {"quantity": "energy for the atom to leave as its plain halide", "definition": "[the starting surface] → [the surface without its Zr atom and 4 F] + ZrF₄", "eV": {"r²SCAN+rVV10": 2.1, "HSE06-D3(BJ)": 1.54, "rev-vdW-DF2": 1.21, "RPBE": -0.87, "ωB97M-V": 2.12}, "agreement": "The 4 methods with dispersion agree on the sign, and span 0.91 eV, or 43% of r²SCAN+rVV10's value. RPBE, without dispersion, has the opposite sign to r²SCAN+rVV10."}, {"quantity": "energy of the whole removal from this site", "definition": "[the starting surface] + 3 Hdmae → [the surface without its Zr atom and 4 F] + ZrF(dmae)₃ + 3 HF", "eV": {"r²SCAN+rVV10": 2.14, "HSE06-D3(BJ)": 1.72, "rev-vdW-DF2": 1.45, "RPBE": 0.92, "ωB97M-V": 2.04}, "agreement": "The 4 methods with dispersion agree on the sign, and span 0.69 eV, or 32% of r²SCAN+rVV10's value. RPBE, without dispersion, has the same sign as r²SCAN+rVV10."}, {"quantity": "energy of the whole removal from the bulk crystal", "definition": "[one Zr atom's share of the bulk crystal] + 3 Hdmae → ZrF(dmae)₃ + 3 HF", "eV": {"r²SCAN+rVV10": 2.63, "HSE06-D3(BJ)": 2.47, "rev-vdW-DF2": 2.13, "RPBE": 2.17, "ωB97M-V": 2.54}, "agreement": "The 4 methods with dispersion agree on the sign, and span 0.50 eV, or 19% of r²SCAN+rVV10's value. RPBE, without dispersion, has the same sign as r²SCAN+rVV10."}], "notes": ["HSE06-D3(BJ), rev-vdW-DF2 and above all RPBE put the prepared surface below the rebuilt one, which shifts their values wherever only one side is rebuilt.", "With 2 dmae, the Zr atom has moved 2.6 Å from its place in the rebuilt surface, and is already partly removed.", "With 2 dmae, a ligand is mainly bonded to a neighbouring Zr atom.", "With 3 dmae, the Zr atom has moved 2.8 Å from its place in the rebuilt surface, and is already partly removed.", "With 3 dmae, a ligand is mainly bonded to a neighbouring Zr atom."], "states": {"about": "All of these are r²SCAN+rVV10's, unless a key names another method. An atom's number is its place in the cell, and a bonded neighbour is any atom within about 1.3 times the sum of the covalent radii. A slab's gap and edges are those of the whole thin slab at its k-points, surface states and underside included, so they aren't the material's own. Where a molecule has no bound empty level, its LUMO is a state of its box. The dipole is the whole cell's, and is positive where its positive end is on top. Numbers differ from state to state. Positions are those of the reacting atom, its ligands and their bonded neighbours, or of the atoms around a vacancy, with the vacuum along +z.", "each": [{"state": "the starting surface", "formula": "Zr₃₃F₁₃₂", "other_starts_relaxed_by_dft_lie_higher_by_eV": [0.06], "bonded_neighbours_Å": {"Zr161": "F164 1.88, F146 2.00, F165 2.04, F162 2.07, F141 2.07, F163 2.08"}, "bonds_that_tie_it_to_the_surface_Å": {"Zr161": [2.0, 2.04, 2.07, 2.07, 2.08]}, "bader_charges_e": {"Zr161": 2.88}, "gap_eV": {"r²SCAN+rVV10": 5.35, "HSE06-D3(BJ)": 6.89}, "band_edges_from_the_vacuum_eV": {"r²SCAN+rVV10": {"highest_filled": -10.2, "lowest_empty": -4.84}, "HSE06-D3(BJ)": {"highest_filled": -11.37, "lowest_empty": -4.48}}, "dipole_e_Å": 0.36, "positions_Å": "F141 9.02 8.54 17.37; F146 10.94 7.50 18.76; Zr161 9.47 8.69 19.39; F162 7.69 9.72 19.18; F163 10.50 10.39 18.79; F164 9.75 8.88 21.24; F165 8.31 7.00 19.41"}, {"state": "the surface with 2 dmae on its Zr atom and 2 F fewer", "formula": "Zr₃₃C₈H₂₀N₂O₂F₁₃₀", "other_starts_relaxed_by_dft_lie_higher_by_eV": [0.1, 0.18, 0.3, 0.42, 0.54], "bonded_neighbours_Å": {"Zr159": "F160 1.93, F162 1.94, F161 2.13, F163 2.21, O180 2.19, N183 2.38, N167 2.40"}, "bonds_that_tie_it_to_the_surface_Å": {"Zr159": [2.13, 2.21]}, "ligands'_bonds_to_metal_atoms_Å": ["dmae: O164–Zr23 1.89, N167–Zr159 2.40", "dmae: O180–Zr21 2.14, O180–Zr159 2.19, N183–Zr159 2.38"], "rise_from_its_starting_place_Å": 1.38, "bader_charges_e": {"Zr159": 2.73, "O164": -1.18, "N167": -1.09, "O180": -1.22, "N183": -1.1, "sum over the ligands": -0.86}, "gap_eV": {"r²SCAN+rVV10": 3.54, "HSE06-D3(BJ)": 4.63}, "dipole_e_Å": 1.81}, {"state": "the surface with 3 dmae on its Zr atom and 3 F fewer", "formula": "Zr₃₃C₁₂H₃₀N₃O₃F₁₂₉", "other_starts_relaxed_by_dft_lie_higher_by_eV": [0.11, 0.12, 0.49], "bonded_neighbours_Å": {"Zr159": "F146 1.95, F161 2.13, F160 2.21, O195 1.96, O179 2.18, N182 2.41, N166 2.46"}, "bonds_that_tie_it_to_the_surface_Å": {"Zr159": [2.13, 2.21]}, "ligands'_bonds_to_metal_atoms_Å": ["dmae: O163–Zr23 1.90, N166–Zr159 2.46", "dmae: O179–Zr21 2.16, O179–Zr159 2.18, N182–Zr159 2.41", "dmae: O195–Zr159 1.96, N198–Zr25 2.55"], "rise_from_its_starting_place_Å": 1.38, "bader_charges_e": {"Zr159": 2.69, "O163": -1.19, "N166": -1.08, "O179": -1.23, "N182": -1.09, "O195": -1.18, "N198": -1.05, "sum over the ligands": -1.42}, "gap_eV": {"r²SCAN+rVV10": 3.5, "HSE06-D3(BJ)": 4.6}, "band_edges_from_the_vacuum_eV": {"r²SCAN+rVV10": {"highest_filled": -6.17, "lowest_empty": -2.67}, "HSE06-D3(BJ)": {"highest_filled": -6.87, "lowest_empty": -2.27}}, "dipole_e_Å": 2.17, "positions_Å": "Zr21 5.78 9.55 17.53; Zr23 11.24 11.26 17.05; Zr25 2.56 11.88 17.96; F146 7.87 7.74 22.18; Zr159 7.01 8.78 20.77; F160 7.58 7.06 19.50; F161 7.43 9.62 18.85; O163 11.17 11.39 18.95; C164 10.63 11.81 20.17; C165 9.27 11.18 20.44; N166 9.25 9.79 20.96; C167 10.13 8.89 20.18; C168 9.69 9.80 22.37; H169 10.50 12.90 20.14; H170 11.35 11.59 20.97; H171 8.71 11.21 19.50; H172 8.72 11.80 21.16; H173 9.83 8.91 19.13; H174 10.03 7.88 20.57; H175 11.18 9.19 20.25; H176 10.67 10.27 22.46; H177 8.97 10.36 22.96; H178 9.74 8.78 22.74; O179 5.25 8.83 19.49; C180 4.01 8.22 19.86; C181 3.95 8.11 21.36; N182 5.23 7.61 21.89; C183 5.29 7.85 23.34; C184 5.36 6.16 21.63; H185 3.17 8.82 19.50; H186 3.94 7.24 19.40; H187 3.12 7.45 21.66; H188 3.78 9.09 21.81; H189 4.42 7.38 23.84; H190 5.27 8.92 23.54; H191 6.20 7.42 23.74; H192 6.36 5.83 21.92; H193 4.61 5.61 22.21; H194 5.20 5.94 20.58; O195 6.34 10.48 21.46; C196 5.82 11.62 20.80; C197 4.29 11.65 20.92; N198 3.56 12.70 20.15; C199 4.41 13.90 19.92; C200 2.39 13.10 20.97; H201 6.26 12.51 21.25; H202 6.13 11.63 19.75; H203 3.89 10.69 20.61; H204 4.06 11.77 21.99; H205 3.82 14.67 19.43; H206 4.77 14.31 20.87; H207 5.27 13.64 19.31; H208 1.77 12.22 21.14; H209 2.74 13.49 21.94; H210 1.82 13.87 20.48"}, {"state": "Hdmae", "formula": "C₄H₁₁NO", "bonded_neighbours_Å": {"H1": "O2 0.97"}, "bader_charges_e": {"H1": 0.57, "O2": -1.14, "N5": -1.05}}, {"state": "HF", "formula": "HF", "bonded_neighbours_Å": {"H1": "F2 0.92"}, "bader_charges_e": {"H1": 0.72, "F2": -0.72}}, {"state": "the surface without its Zr atom and 4 F", "formula": "Zr₃₂F₁₂₈", "other_starts_relaxed_by_dft_lie_higher_by_eV": [0.28], "bonded_neighbours_Å": {"F141": "Zr21 1.88", "F160": "Zr23 1.87", "Zr21": "F141 1.88, F142 1.91, F114 2.12, F111 2.14, F127 2.17, F110 2.21, F128 2.25", "Zr30": "F147 1.87, F128 2.02, F117 2.04, F134 2.04, F139 2.05, F109 2.12", "Zr26": "F148 1.87, F118 2.07, F122 2.08, F120 2.08, F125 2.10, F126 2.15, F121 2.20", "Zr22": "8 F at 2.07 to 2.14"}, "gap_eV": {"r²SCAN+rVV10": 5.56, "HSE06-D3(BJ)": 7.06}, "dipole_e_Å": 0.02, "positions_Å": "Zr21 5.99 9.62 17.95; Zr22 8.85 8.41 15.14; Zr26 12.36 7.21 17.04; Zr30 7.30 5.73 17.91; F141 6.92 10.15 19.50; F160 11.33 11.30 18.92"}, {"state": "ZrF(dmae)₃", "formula": "ZrC₁₂H₃₀N₃O₃F", "other_starts_relaxed_by_dft_lie_higher_by_eV": [0.02], "bonded_neighbours_Å": {"Zr1": "F2 1.97, O3 2.00, O19 2.03, O35 2.04, N22 2.57, N38 2.58, N6 2.62"}, "bader_charges_e": {"Zr1": 2.65, "F2": -0.75, "O3": -1.22, "N6": -1.06, "O19": -1.23, "N22": -1.07, "O35": -1.23, "N38": -1.07}, "homo_lumo_gap_eV": {"r²SCAN+rVV10": 5.2, "HSE06-D3(BJ)": 5.87}, "positions_Å": "Zr1 10.08 9.34 9.35; F2 10.15 7.41 8.92; O3 8.79 10.00 7.97; C4 8.75 11.21 7.27; C5 9.97 12.05 7.65; N6 10.20 11.95 9.09; C7 9.14 12.60 9.85; C8 11.48 12.55 9.44; H9 8.76 11.03 6.19; H10 7.82 11.74 7.49; H11 10.85 11.65 7.16; H12 9.83 13.10 7.34; H13 8.18 12.13 9.64; H14 9.35 12.50 10.91; H15 9.06 13.67 9.59; H16 12.27 12.04 8.90; H17 11.50 13.62 9.20; H18 11.65 12.43 10.52; O19 11.82 9.73 8.37; C20 13.08 9.15 8.56; C21 13.00 8.06 9.62; N22 12.10 8.52 10.70; C23 12.71 9.60 11.47; C24 11.77 7.41 11.60; H25 13.45 8.71 7.63; H26 13.81 9.93 8.85; H27 12.54 7.17 9.20; H28 13.99 7.81 10.01; H29 12.96 10.43 10.81; H30 11.99 9.96 12.21; H31 13.63 9.27 11.98; H32 11.28 6.62 11.03; H33 12.67 7.00 12.08; H34 11.10 7.77 12.37; O35 9.67 9.95 11.24; C36 8.45 9.92 11.92; C37 7.35 9.42 10.99; N38 7.87 8.32 10.18; C39 8.13 7.14 11.01; C40 6.93 7.96 9.11; H41 8.17 10.92 12.29; H42 8.52 9.27 12.80; H43 7.07 10.22 10.29; H44 6.45 9.13 11.55; H45 8.85 7.37 11.78; H46 8.54 6.35 10.38; H47 7.20 6.78 11.48; H48 5.99 7.57 9.52; H49 6.74 8.83 8.49; H50 7.39 7.19 8.49"}, {"state": "ZrF₄", "formula": "ZrF₄", "bonded_neighbours_Å": {"Zr1": "F5 1.90, F3 1.90, F2 1.90, F4 1.90"}, "bader_charges_e": {"Zr1": 2.75, "F5": -0.69}}]}, "run_times": ["r²SCAN+rVV10 relaxation in our DFT code, with the learned potential PET-MAD choosing the steps, 16 runs (160 to 210 atoms): 61 to 617 s each on 16 vCPUs (AMD EPYC, AMD EPYC 9755, Intel Xeon).", "r²SCAN+rVV10 single point in our DFT code, with a search for lower electronic states, 16 runs (160 to 210 atoms): 142 to 440 s each on 16 vCPUs (AMD EPYC, AMD EPYC 9755, Intel Xeon).", "search for low forms with the learned potential PET-MAD and D3(BJ), 9 runs (160 to 210 atoms): 2,609 to 8,428 s each on 16 vCPUs (AMD EPYC, Intel Xeon).", "search for low forms with the learned potential PET-MAD and D3(BJ) (165 atoms): 3,458 s on 32 vCPUs (AMD EPYC).", "rev-vdW-DF2 single point in our DFT code, with a search for lower electronic states, 5 runs (160 to 210 atoms): 87 to 187 s each on 16 vCPUs (AMD EPYC, AMD EPYC 9755).", "RPBE single point in our DFT code, with a search for lower electronic states, 5 runs (160 to 210 atoms): 77 to 201 s each on 16 vCPUs (AMD EPYC, AMD EPYC 9755, Intel Xeon).", "HSE06-D3(BJ) single point in our DFT code, with a search for lower electronic states, 3 runs (165 to 210 atoms): 23 to 30 s each on one H100.", "ωB97M-V single point in our DFT code, with a search for lower electronic states, 3 runs (165 to 210 atoms): 79 to 101 s each on one H100.", "search for a molecule's low forms with the learned potential OrbMol-v2, 4 runs (2 to 50 atoms): 13 to 223 s each on 8 vCPUs (AMD EPYC, Intel Xeon).", "r²SCAN+rVV10 relaxation of a molecule in our DFT code, with the learned potential OrbMol-v2 choosing the steps, 5 runs (2 to 50 atoms): 12 to 161 s each on 16 vCPUs (AMD EPYC, Intel Xeon).", "r²SCAN+rVV10 single point of a molecule in our DFT code, with a search for lower electronic states, 3 runs (2 to 17 atoms): 32 to 51 s each on 8 vCPUs (AMD EPYC).", "rev-vdW-DF2 single point of a molecule in our DFT code, with a search for lower electronic states, 3 runs (2 to 17 atoms): 18 to 31 s each on 8 vCPUs (AMD EPYC).", "RPBE single point of a molecule in our DFT code, with a search for lower electronic states, 3 runs (2 to 17 atoms): 9 to 18 s each on 8 vCPUs (AMD EPYC).", "HSE06-D3(BJ) single point of a molecule in our DFT code, with a search for lower electronic states, 2 runs (5 to 17 atoms): 12 to 17 s each on one H200.", "ωB97M-V single point of a molecule in our DFT code, with a search for lower electronic states, 2 runs (5 to 17 atoms): 14 to 19 s each on one H200.", "HSE06-D3(BJ) single point of a molecule in our DFT code, with a search for lower electronic states (2 atoms): 19 s on 8 vCPUs (AMD EPYC).", "ωB97M-V single point of a molecule in our DFT code, with a search for lower electronic states (2 atoms): 66 s on 8 vCPUs (AMD EPYC).", "HSE06-D3(BJ) single point in our DFT code, with a search for lower electronic states, 2 runs (160 atoms): 21 to 22 s each on one H200.", "ωB97M-V single point in our DFT code, with a search for lower electronic states, 2 runs (160 atoms): 59 to 61 s each on one H200.", "r²SCAN+rVV10 single point of a molecule in our DFT code, with a search for lower electronic states, 2 runs (50 atoms): 187 to 321 s each on 16 vCPUs (Intel Xeon).", "rev-vdW-DF2 single point of a molecule in our DFT code, with a search for lower electronic states (50 atoms): 132 s on 16 vCPUs (Intel Xeon).", "RPBE single point of a molecule in our DFT code, with a search for lower electronic states (50 atoms): 32 s on 16 vCPUs (AMD EPYC).", "HSE06-D3(BJ) single point of a molecule in our DFT code, with a search for lower electronic states (50 atoms): 453 s on 16 vCPUs (AMD EPYC).", "a run of our DFT code that needed more memory (50 atoms): 292 s on 16 vCPUs (Intel Xeon).", "ωB97M-V single point of a molecule in our DFT code, with a search for lower electronic states (50 atoms): 449 s on 32 vCPUs (Intel Xeon).", "r²SCAN+rVV10 single point of the bulk crystal in our DFT code, with a search for lower electronic states (30 atoms): 18 s on 16 vCPUs (AMD EPYC).", "rev-vdW-DF2 single point of the bulk crystal in our DFT code, with a search for lower electronic states (30 atoms): 11 s on 16 vCPUs (AMD EPYC).", "RPBE single point of the bulk crystal in our DFT code, with a search for lower electronic states (30 atoms): 10 s on 16 vCPUs (AMD EPYC).", "HSE06-D3(BJ) single point of the bulk crystal in our DFT code, with a search for lower electronic states (30 atoms): 23 s on one H200.", "ωB97M-V single point of the bulk crystal in our DFT code, with a search for lower electronic states (30 atoms): 36 s on one H200."]}